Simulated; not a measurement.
{"formula": "In2O3", "crystal": "In2O3", "space_group": "Ia-3", "property": "how much a point defect lowers the lattice thermal conductivity", "of": {"defect": "N on O's site", "site": "48e (0.0954, 0.1402, 0.6321)", "charge": -1, "unpaired_electrons": 0, "guest's_distance_from_that_site_in_r²SCAN_Å": 0.02, "masses_amu": {"N": 14.0, "O": 16.0}, "1e20_per_cm3_as_percent_of_the_atoms": 0.13}, "series": ["Defects on O's site in In2O3, at a charge of −1, as scatterers of heat", "N on O's site in In2O3, at each charge, as a scatterer of heat", "N on O's site in different crystals, at a charge of −1, as a scatterer of heat"], "method": {"programs": "VASP 6.6.1 for the forces, phono3py 4.13 for three-phonon scattering and the Boltzmann equation, FourPhonon 1.3 for four-phonon scattering, and our own scripts for the sum over the three lowest branches, isotope scattering (by Tamura's formula), relaxations, force constants and T-matrix", "steps": ["The defect's spin and starting structure were taken from a separate search of ours in VASP, among several structures. By that search's energies in r²SCAN, set against HSE06's band edges, this is its stable charge for Fermi levels from 2.03 to 2.61 eV above the valence-band top, in a gap of 2.61 eV.", "It was relaxed in r²SCAN in supercells of 80 and 160 sites, and from r²SCAN's structure in HSE06 and in PBEsol in 80, each at that method's own lattice constants, in a uniform background charge. Its distances and stretching constants are given for the large supercell in r²SCAN, and for the small one in the other two.", "In each of those, force constants were calculated for the guest and its first neighbours, and for any far-moved or spin-bearing atoms and their neighbours, by moves of ±0.02 Å, with symmetry used for equivalent atoms. In r²SCAN's small supercell that was done for the nearest 16 atoms, out to about the second neighbours, and every method takes the outer ones' part from there. HSE06 and PBEsol take the change from the small supercell to the large one from r²SCAN. Further out, to about 9 Å, the change in the force constants comes from the defect's strain and the pure crystal's third-order constants.", "Each phonon's rate of scattering is the T-matrix's, which holds to all orders for one defect in an endless crystal (after Mingo and others, 2010). It's averaged over the defect's orientations, multiplied by the concentration, and added to the phonon's other rates. A rate that is given for a frequency is a weighted mean over the phonons within about 12% of it, each scaled to it as the fourth power (or within about 20% and as the square, for the pure crystal's). So near a sharp resonance it can be far from the rate at that very frequency. Mass and bonds interfere, so their separate parts don't add up to the whole. A resonance here is a frequency at which one scattering channel's phase shift rises through an odd multiple of π/2, where that channel scatters as strongly as it can. It may be sharp or very broad, and is counted only if the shift goes on by at least 0.1π before it falls back. The shifts are found with the crystal's spectrum smoothed over about 0.2% of its highest frequency, so a resonance that needs a sharper feature of that spectrum, such as a flat band's edge, isn't counted. In 200 tests on coarser grids of frequencies and wavevectors, 96% gave the same result within 3%. In the others the lowest resonance moved by up to 60%, or was found on only one grid.", "The pure crystal was relaxed in each method, at 0 K and with no thermal expansion. HSE06's was relaxed in r²SCAN with the hybrid's change in the forces and stress added, as found in a supercell of 80 atoms.", "Its harmonic force constants come from moving each atom by ±0.02 Å, in r²SCAN in a supercell of 160 atoms. HSE06's and PBEsol's are those, plus the method's own difference from r²SCAN in 80 atoms. Each supercell has one k-point, away from Γ, and a cutoff of 420 eV. The dipoles' long-range part has VASP's Born charges in PBEsol, and the electronic permittivity in r²SCAN from our DFT code. It's multiplied by 1.06 in HSE06 and 0.88 in PBEsol, as fitted to their distant force constants.", "Its third- and fourth-order constants were fitted to the forces in small, randomly shaken supercells, in r²SCAN and in PBEsol. HSE06 has no fit of its own. It takes r²SCAN's, with the third order multiplied by 1.03, the ratio of the two methods' cubic forces in one shaken supercell.", "The conductivity is the lattice's alone, with three-phonon, four-phonon and natural isotope scattering, and is a mean over directions unless one is named. Relaxation times were summed over a mesh of 343 wavevectors, except in the three lowest branches, which our own script summed over 6,000 distinct ones that crowd towards Γ. There the three- and four-phonon rates are interpolated, with the three-phonon ones near Γ calculated on meshes two and four times as fine. For longer waves than were calculated, both are taken to fall as the square of the frequency. What the full solution of the Boltzmann equation adds to the relaxation times' result was taken from a mesh of 125 wavevectors, and the tunnelling between branches was added."], "known_error": "This method missed our pass mark against measurements at 300 K. For 11 impurities that give few free carriers, r²SCAN's added thermal resistivity is typically off by a factor of 1.6, either way, where the mark was 1.5. The worst three are off by 2.5 to 3, and the conductivity itself typically by 22%. Of 21 pairs of their samples that differ clearly, 15 are in the right order. A twelfth impurity gave no result. No oxide is in that check. It's much worse for dopants that give free carriers. For five in Si, 3C-SiC and GaN, the measured added resistivity is typically four times r²SCAN's, and can be far more, probably because the carriers' own scattering is left out. So these values aren't those of a crystal with that many free carriers. The change in the force constants is cut off beyond the nearest atoms, in every method alike. Against r²SCAN's own forces for a frozen sound wave, on ten dopants, that put the bonds' part of the scattering off by about 10% in the middle of the acoustic band, and by a typical factor of 1.5 (2.7 at worst) at the lowest frequencies tested, either way. Against published calculations of 12 defects, r²SCAN's added resistivity is within 40% for nine. For three shallow dopants it's about two to four times smaller than theirs, which we haven't explained."}, "results": {"r²SCAN": {"mean_conductivity_at_300_K_without_free_carriers_W_per_m_K": {"pure": 12.9, "1e17 per cm³": 12.9, "1e18 per cm³": 12.9, "1e19 per cm³": 12.9, "1e20 per cm³": 12.7, "1e21 per cm³": 11.3}, "defects_per_cm3_that_lower_it_by": {"a tenth": 7.5e+20, "half": "over 1e21"}, "with_1e20_defects_per_cm3": {"fall_at_300_K_percent": 1.7, "added_thermal_resistivity_at_300_K_m_K_per_kW": 1.3, "conductivity_at_300_K_with_part_of_the_scattering_W_per_m_K": {"the change of mass alone": 12.9, "the change of the bonds alone": 12.7}, "other_conductivities_W_per_m_K": {"at 200 K": {"pure": 22.4, "with_defects": 21.7}, "at 400 K": {"pure": 9.29, "with_defects": 9.18}, "at 600 K": {"pure": 6.12, "with_defects": 6.08}, "with boundaries that limit free paths to 20 nm, at 300 K": {"pure": 3.85, "with_defects": 3.78}, "with boundaries that limit free paths to 100 nm, at 300 K": {"pure": 6.41, "with_defects": 6.28}, "with boundaries that limit free paths to 1000 nm, at 300 K": {"pure": 10.1, "with_defects": 9.96}}, "below_which_half_of_the_heat_is_carried_by_relaxation_times_at_300_K": {"frequency_THz": {"pure": 1.6}, "free_path_nm": {"pure": 140}}, "mean_scattering_rates_of_phonons_at_300_K_per_ns": {"0.5 THz": {"by_the_defects": 0.0032, "by_their_mass_alone": 4.6e-06, "by_their_bonds_alone": 0.0032, "in_the_pure_crystal": 4.0}, "1 THz": {"by_the_defects": 0.051, "by_their_mass_alone": 7e-05, "by_their_bonds_alone": 0.052, "in_the_pure_crystal": 14}, "1.5 THz": {"by_the_defects": 0.27, "by_their_mass_alone": 0.00034, "by_their_bonds_alone": 0.27, "in_the_pure_crystal": 30}, "2 THz": {"by_the_defects": 0.93, "by_their_mass_alone": 0.001, "by_their_bonds_alone": 0.95, "in_the_pure_crystal": 52}, "3 THz": {"by_the_defects": 5.4, "by_their_mass_alone": 0.0037, "by_their_bonds_alone": 5.5, "in_the_pure_crystal": 110}, "4 THz": {"by_the_defects": 10, "by_their_mass_alone": 0.0046, "by_their_bonds_alone": 10, "in_the_pure_crystal": 190}}}, "lowest_resonance": "none up to 4.8 THz, below which over 90% of the pure crystal's heat is carried", "the_guest's_neighbours": [{"to": "1 In", "distance_Å": 2.1, "stretching_constant_eV_per_Å2": 10.1}, {"to": "2 In", "distance_Å": 2.14, "stretching_constant_eV_per_Å2": 7.9}, {"to": "1 In", "distance_Å": 2.17, "stretching_constant_eV_per_Å2": 7.0}], "O's_neighbours_in_the_pure_crystal": [{"to": "1 In", "distance_Å": 2.14, "stretching_constant_eV_per_Å2": 6.1}, {"to": "1 In", "distance_Å": 2.19, "stretching_constant_eV_per_Å2": 4.3}, {"to": "1 In", "distance_Å": 2.21, "stretching_constant_eV_per_Å2": 3.6}, {"to": "1 In", "distance_Å": 2.23, "stretching_constant_eV_per_Å2": 3.3}], "principal_stiffnesses_against_moving_that_atom_alone_eV_per_Å2": {"N": [13.1, 14.1, 22.6], "O in the pure crystal": [8.9, 9.8, 16.5]}}, "HSE06": {"mean_conductivity_at_300_K_without_free_carriers_W_per_m_K": {"pure": 12.3, "1e17 per cm³": 12.3, "1e18 per cm³": 12.3, "1e19 per cm³": 12.3, "1e20 per cm³": 12.1, "1e21 per cm³": 10.8}, "defects_per_cm3_that_lower_it_by": {"a tenth": 7.5e+20, "half": "over 1e21"}, "with_1e20_defects_per_cm3": {"fall_at_300_K_percent": 1.7, "added_thermal_resistivity_at_300_K_m_K_per_kW": 1.4, "conductivity_at_300_K_with_part_of_the_scattering_W_per_m_K": {"the change of mass alone": 12.3, "the change of the bonds alone": 12.1}, "other_conductivities_W_per_m_K": {"at 200 K": {"pure": 21.1, "with_defects": 20.5}, "at 400 K": {"pure": 8.93, "with_defects": 8.82}, "at 600 K": {"pure": 5.99, "with_defects": 5.95}, "with boundaries that limit free paths to 20 nm, at 300 K": {"pure": 3.85, "with_defects": 3.78}, "with boundaries that limit free paths to 100 nm, at 300 K": {"pure": 6.29, "with_defects": 6.16}, "with boundaries that limit free paths to 1000 nm, at 300 K": {"pure": 9.77, "with_defects": 9.59}}, "below_which_half_of_the_heat_is_carried_by_relaxation_times_at_300_K": {"frequency_THz": {"pure": 1.6}, "free_path_nm": {"pure": 130}}, "mean_scattering_rates_of_phonons_at_300_K_per_ns": {"0.5 THz": {"by_the_defects": 0.0034, "by_their_mass_alone": 4.3e-06, "by_their_bonds_alone": 0.0034, "in_the_pure_crystal": 4.2}, "1 THz": {"by_the_defects": 0.053, "by_their_mass_alone": 6.5e-05, "by_their_bonds_alone": 0.053, "in_the_pure_crystal": 14}, "1.5 THz": {"by_the_defects": 0.28, "by_their_mass_alone": 0.00032, "by_their_bonds_alone": 0.28, "in_the_pure_crystal": 32}, "2 THz": {"by_the_defects": 0.97, "by_their_mass_alone": 0.00095, "by_their_bonds_alone": 0.99, "in_the_pure_crystal": 55}, "3 THz": {"by_the_defects": 6.4, "by_their_mass_alone": 0.0036, "by_their_bonds_alone": 6.5, "in_the_pure_crystal": 120}, "4 THz": {"by_the_defects": 13, "by_their_mass_alone": 0.0043, "by_their_bonds_alone": 13, "in_the_pure_crystal": 210}}}, "lowest_resonance": "none up to 4.8 THz, below which over 90% of the pure crystal's heat is carried", "the_guest's_neighbours": [{"to": "1 In", "distance_Å": 2.09, "stretching_constant_eV_per_Å2": 10.2}, {"to": "2 In", "distance_Å": 2.14, "stretching_constant_eV_per_Å2": 8.0}, {"to": "1 In", "distance_Å": 2.15, "stretching_constant_eV_per_Å2": 7.4}], "O's_neighbours_in_the_pure_crystal": [{"to": "1 In", "distance_Å": 2.13, "stretching_constant_eV_per_Å2": 5.9}, {"to": "1 In", "distance_Å": 2.18, "stretching_constant_eV_per_Å2": 4.2}, {"to": "1 In", "distance_Å": 2.21, "stretching_constant_eV_per_Å2": 3.4}, {"to": "1 In", "distance_Å": 2.22, "stretching_constant_eV_per_Å2": 3.3}], "principal_stiffnesses_against_moving_that_atom_alone_eV_per_Å2": {"N": [13.8, 14.7, 23.2], "O in the pure crystal": [9.1, 10.1, 16.7]}}, "PBEsol": {"mean_conductivity_at_300_K_without_free_carriers_W_per_m_K": {"pure": 12.2, "1e17 per cm³": 12.2, "1e18 per cm³": 12.2, "1e19 per cm³": 12.2, "1e20 per cm³": 12.0, "1e21 per cm³": 10.7}, "defects_per_cm3_that_lower_it_by": {"a tenth": 7.6e+20, "half": "over 1e21"}, "with_1e20_defects_per_cm3": {"fall_at_300_K_percent": 1.6, "added_thermal_resistivity_at_300_K_m_K_per_kW": 1.4, "conductivity_at_300_K_with_part_of_the_scattering_W_per_m_K": {"the change of mass alone": 12.2, "the change of the bonds alone": 12.0}, "other_conductivities_W_per_m_K": {"at 200 K": {"pure": 21.1, "with_defects": 20.5}, "at 400 K": {"pure": 8.81, "with_defects": 8.71}, "at 600 K": {"pure": 5.85, "with_defects": 5.81}, "with boundaries that limit free paths to 20 nm, at 300 K": {"pure": 3.67, "with_defects": 3.6}, "with boundaries that limit free paths to 100 nm, at 300 K": {"pure": 6.1, "with_defects": 5.98}, "with boundaries that limit free paths to 1000 nm, at 300 K": {"pure": 9.62, "with_defects": 9.44}}, "below_which_half_of_the_heat_is_carried_by_relaxation_times_at_300_K": {"frequency_THz": {"pure": 1.5}, "free_path_nm": {"pure": 130}}, "mean_scattering_rates_of_phonons_at_300_K_per_ns": {"0.5 THz": {"by_the_defects": 0.0035, "by_their_mass_alone": 5e-06, "by_their_bonds_alone": 0.0036, "in_the_pure_crystal": 4.2}, "1 THz": {"by_the_defects": 0.057, "by_their_mass_alone": 7.6e-05, "by_their_bonds_alone": 0.057, "in_the_pure_crystal": 14}, "1.5 THz": {"by_the_defects": 0.3, "by_their_mass_alone": 0.00037, "by_their_bonds_alone": 0.3, "in_the_pure_crystal": 31}, "2 THz": {"by_the_defects": 1.1, "by_their_mass_alone": 0.0012, "by_their_bonds_alone": 1.1, "in_the_pure_crystal": 56}, "3 THz": {"by_the_defects": 6.2, "by_their_mass_alone": 0.0037, "by_their_bonds_alone": 6.3, "in_the_pure_crystal": 120}, "4 THz": {"by_the_defects": 11, "by_their_mass_alone": 0.0046, "by_their_bonds_alone": 11, "in_the_pure_crystal": 190}}}, "lowest_resonance": "none up to 4.6 THz, below which over 90% of the pure crystal's heat is carried", "the_guest's_neighbours": [{"to": "1 In", "distance_Å": 2.1, "stretching_constant_eV_per_Å2": 9.6}, {"to": "2 In", "distance_Å": 2.14, "stretching_constant_eV_per_Å2": 7.5}, {"to": "1 In", "distance_Å": 2.16, "stretching_constant_eV_per_Å2": 6.9}], "O's_neighbours_in_the_pure_crystal": [{"to": "1 In", "distance_Å": 2.14, "stretching_constant_eV_per_Å2": 5.8}, {"to": "1 In", "distance_Å": 2.19, "stretching_constant_eV_per_Å2": 4.2}, {"to": "1 In", "distance_Å": 2.21, "stretching_constant_eV_per_Å2": 3.5}, {"to": "1 In", "distance_Å": 2.23, "stretching_constant_eV_per_Å2": 3.3}], "principal_stiffnesses_against_moving_that_atom_alone_eV_per_Å2": {"N": [12.3, 13.3, 21.2], "O in the pure crystal": [8.4, 9.3, 15.6]}}}, "agreement": "At 300 K, 1e20 of these defects per cm³ lower the mean conductivity by 1.7% in r²SCAN, 1.7% in HSE06 and 1.6% in PBEsol. So the methods agree closely on the added resistivity, whose largest value is 1.05 times the smallest. Beside that of the O that it replaces, the guest's mean stiffness is 42% higher in r²SCAN, 44% higher in HSE06 and 41% higher in PBEsol. In every method the change of the bonds alone scatters more than that of mass. None of them has a resonance in the range that was searched.", "structure": {"host": {"cell_in_Å": {"r²SCAN": {"a": 10.176}, "HSE06": {"a": 10.151}, "PBEsol": {"a": 10.17}}, "sites_in_r²SCAN": [["In", "8a", 0.0, 0.0, 0.0], ["In", "24d", 0.2838, 0.0, 0.25], ["O", "48e", 0.0954, 0.1402, 0.6321]], "starting_structure": "a measured one from the Crystallography Open Database"}, "the_guest's_place_in_r²SCAN_as_fractions_of_the_cell": [0.097, 0.139, 0.634], "nearby_atoms_in_r²SCAN_in_Å_from_the_guest_with_x_along_a_and_y_in_the_plane_of_a_and_b": [["N", 0.0, 0.0, 0.0], ["In", -0.97, 1.11, 1.5], ["In", -0.98, -1.37, -1.32], ["In", 1.51, 0.77, -1.31], ["In", 1.19, -1.38, 1.17], ["O", 2.84, -0.47, 0.09], ["O", 0.43, -2.82, -0.4], ["O", 0.43, -0.07, 2.86], ["O", 0.34, -0.44, -2.86], ["O", -1.99, 2.29, -0.03], ["O", -2.35, -0.46, 2.33], ["O", 0.45, 2.35, -2.35], ["O", -2.35, -2.42, 0.08], ["O", -2.45, -0.06, -2.36], ["O", 2.69, 2.33, -0.39], ["O", 0.37, 2.71, 2.32]]}, "notes": {"on all the methods": ["These values are for this defect alone, spread at random, with no clusters or precipitates. The higher concentrations may be far more than the crystal can dissolve.", "A charged defect comes with free carriers or with other defects that balance its charge, and their own scattering is left out, as is any heat that carriers conduct. For a shallow dopant, the free carriers can scatter more than the dopant does.", "The charge's pull on the ions is included only within the supercell. In 16 tests in r²SCAN, carrying it on to 11 Å by Coulomb's law typically raised the added resistivity by about 10% (from −4 to +21%), so it's probably a little low here, unless other charges screen that pull. The rates at the lowest frequencies typically rose by half, and at most nearly threefold, while some others fell. In 56 more tests it moved the lowest resonance by over 10% in about a tenth, and at most by a factor of two.", "Spin–orbit coupling is left out.", "In r²SCAN, the added resistivity at 1e20 per cm³ changes by 2.9% without the finest mesh of wavevectors, by relaxation times, and by 11% if the second neighbours' own force constants come from the strain alone.", "The pure crystal's own force constants and scattering rates were calculated once beforehand, in 3,267 core-hours, which the runs below leave out.", "VASP prints its BRMIX warning once in a charged cell's first, rough run, since that starts from neutral atoms' density. That one is harmless."]}, "run_times": ["r²SCAN relaxation in VASP (80 atoms): 627 s on 16 vCPUs (Intel Xeon).", "r²SCAN force constants in VASP, 6 runs (80 atoms): 1,003 to 2,809 s each on 16 vCPUs (AMD EPYC).", "the change in the force constants, and the supercell's stability, 4 runs: 2 to 3 s each on 4 vCPUs (AMD EPYC).", "r²SCAN relaxation in VASP (160 atoms): 1,728 s on 32 vCPUs (Intel Xeon).", "r²SCAN force constants in VASP, 5 runs (160 atoms): 2,343 to 5,841 s each on 32 vCPUs (AMD EPYC, Intel Xeon).", "the T-matrix, and the Boltzmann equation in phono3py, 3 runs: 266 to 310 s each on 16 vCPUs (AMD EPYC, Intel Xeon).", "the scattering's phase shifts, for any resonances, 3 runs: 72 to 93 s each on 16 vCPUs (AMD EPYC, Intel Xeon).", "HSE06 relaxation in VASP (80 atoms): 823 s on 32 vCPUs (AMD EPYC).", "HSE06 force constants in VASP, 5 runs (80 atoms): 1,457 to 2,135 s each on 32 vCPUs (AMD EPYC, Intel Xeon).", "PBEsol relaxation in VASP (80 atoms): 221 s on 16 vCPUs (Intel Xeon).", "PBEsol force constants in VASP (80 atoms): 1,896 s on 16 vCPUs (AMD EPYC)."]}